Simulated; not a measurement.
{"formula": "Sr3TiTa4O15", "space_group": "Pc", "property": "electric field gradients and quadrupole couplings", "method": {"name": "r²SCAN", "program": "dft", "known_error": "In our tests on 74 crystals, 83 quadrupole couplings of various elements lay typically 10% from the measured ones, and within 25% four times in five, though small ones can be far off."}, "notes": ["The gradients are for atoms at rest. Vzz is the tensor's principal value of largest size. A coupling is the size of eQVzz/h, for the isotope's tabulated quadrupole moment Q (Stone, IAEA, INDC(NDS)-0833, 2021). A site's number counts its element's sites in the structure's order.", "Spin–orbit coupling is left out, which can move the gradients at and beside Ta. In our tests it moved some heavy elements' by next to nothing, and Bi's in Bi₂Se₃ by over half.", "The remaining notes are on the crystal's structure and ground state.", "The gap in r²SCAN is typically 20 to 30% too narrow, by our tests."], "caution": "Some of these results are doubtful; see the notes after them.", "values": {"sites": {"Sr1": {"Vzz_1e21_V_per_m2": 6.36, "asymmetry": 0.09, "isotope": "87Sr", "quadrupole_coupling_size_MHz": 46.9, "highest_NQR_line_MHz": 7.81}, "Sr2": {"Vzz_1e21_V_per_m2": 1.54, "asymmetry": 0.84, "isotope": "87Sr", "quadrupole_coupling_size_MHz": 11.3, "highest_NQR_line_MHz": 1.78}, "Sr3": {"Vzz_1e21_V_per_m2": 5.55, "asymmetry": 0.17, "isotope": "87Sr", "quadrupole_coupling_size_MHz": 40.9, "highest_NQR_line_MHz": 6.8}, "Ti": {"Vzz_1e21_V_per_m2": 3.64, "asymmetry": 0.06, "Vzz_axis": "at 88° to its shortest bond (to O)", "isotope": "49Ti", "quadrupole_coupling_size_MHz": 21.8, "highest_NQR_line_MHz": 4.66}, "Ta1": {"Vzz_1e21_V_per_m2": 11.0, "asymmetry": 0.7, "isotope": "181Ta", "quadrupole_coupling_size_MHz": 846, "highest_NQR_line_MHz": 172}, "Ta2": {"Vzz_1e21_V_per_m2": 11.4, "asymmetry": 0.26, "isotope": "181Ta", "quadrupole_coupling_size_MHz": 873, "highest_NQR_line_MHz": 186}, "Ta3": {"Vzz_1e21_V_per_m2": -6.4, "asymmetry": 0.73, "isotope": "181Ta", "quadrupole_coupling_size_MHz": 490, "highest_NQR_line_MHz": 99.1}, "Ta4": {"Vzz_1e21_V_per_m2": 8.11, "asymmetry": 0.57, "isotope": "181Ta", "quadrupole_coupling_size_MHz": 621, "highest_NQR_line_MHz": 129}, "O1": {"Vzz_1e21_V_per_m2": -1.66, "asymmetry": 0.1, "isotope": "17O", "quadrupole_coupling_size_MHz": 1.03, "highest_NQR_line_MHz": 0.308}, "O2": {"Vzz_1e21_V_per_m2": 2.38, "asymmetry": 0.22, "isotope": "17O", "quadrupole_coupling_size_MHz": 1.47, "highest_NQR_line_MHz": 0.438}, "O3": {"Vzz_1e21_V_per_m2": 2.62, "asymmetry": 0.61, "isotope": "17O", "quadrupole_coupling_size_MHz": 1.62, "highest_NQR_line_MHz": 0.458}, "O4": {"Vzz_1e21_V_per_m2": 2.73, "asymmetry": 0.34, "isotope": "17O", "quadrupole_coupling_size_MHz": 1.69, "highest_NQR_line_MHz": 0.496}, "O5": {"Vzz_1e21_V_per_m2": -1.46, "asymmetry": 0.38, "isotope": "17O", "quadrupole_coupling_size_MHz": 0.902, "highest_NQR_line_MHz": 0.263}, "O6": {"Vzz_1e21_V_per_m2": 1.32, "asymmetry": 0.18, "isotope": "17O", "quadrupole_coupling_size_MHz": 0.818, "highest_NQR_line_MHz": 0.244}, "O7": {"Vzz_1e21_V_per_m2": 2.28, "asymmetry": 0.32, "isotope": "17O", "quadrupole_coupling_size_MHz": 1.41, "highest_NQR_line_MHz": 0.416}, "O8": {"Vzz_1e21_V_per_m2": -2.11, "asymmetry": 0.62, "isotope": "17O", "quadrupole_coupling_size_MHz": 1.3, "highest_NQR_line_MHz": 0.368}, "O9": {"Vzz_1e21_V_per_m2": 2.52, "asymmetry": 0.59, "isotope": "17O", "quadrupole_coupling_size_MHz": 1.56, "highest_NQR_line_MHz": 0.442}, "O10": {"Vzz_1e21_V_per_m2": 1.58, "asymmetry": 0.45, "isotope": "17O", "quadrupole_coupling_size_MHz": 0.98, "highest_NQR_line_MHz": 0.283}, "O11": {"Vzz_1e21_V_per_m2": 2.19, "asymmetry": 0.46, "isotope": "17O", "quadrupole_coupling_size_MHz": 1.36, "highest_NQR_line_MHz": 0.393}, "O12": {"Vzz_1e21_V_per_m2": 2.93, "asymmetry": 0.72, "isotope": "17O", "quadrupole_coupling_size_MHz": 1.81, "highest_NQR_line_MHz": 0.503}, "O13": {"Vzz_1e21_V_per_m2": 1.38, "asymmetry": 0.61, "isotope": "17O", "quadrupole_coupling_size_MHz": 0.855, "highest_NQR_line_MHz": 0.241}, "O14": {"Vzz_1e21_V_per_m2": 2.66, "asymmetry": 0.01, "isotope": "17O", "quadrupole_coupling_size_MHz": 1.65, "highest_NQR_line_MHz": 0.494}, "O15": {"Vzz_1e21_V_per_m2": 0.71, "asymmetry": 0.3, "isotope": "17O", "quadrupole_coupling_size_MHz": 0.439, "highest_NQR_line_MHz": 0.129}}}, "structure": {"cell": {"a": 3.917, "b": 12.502, "c": 12.494, "beta": 89.86}, "sites": [["Sr", "2a", 0, 0.035, 0], ["Sr", "2a", 0.0027, 0.2489, 0.3669], ["Sr", "2a", 0.9993, 0.3789, 0.6578], ["Ti", "2a", 0.4829, 0.175, 0.5709], ["Ta", "2a", 0.4968, 0.2454, 0.8636], ["Ta", "2a", 0.5064, 0.3307, 0.1503], ["Ta", "2a", 0.5058, 0.4637, 0.4372], ["Ta", "2a", 0.5071, 0.0403, 0.2763], ["O", "2a", 0.0053, 0.2447, 0.8669], ["O", "2a", 0.008, 0.0437, 0.2954], ["O", "2a", 0.0071, 0.3307, 0.1691], ["O", "2a", 0.0073, 0.451, 0.4543], ["O", "2a", 0.0135, 0.1729, 0.5702], ["O", "2a", 0.5087, 0.0219, 0.6379], ["O", "2a", 0.5118, 0.1102, 0.4341], ["O", "2a", 0.507, 0.4746, 0.0917], ["O", "2a", 0.507, 0.3831, 0.3078], ["O", "2a", 0.5086, 0.2525, 0.7098], ["O", "2a", 0.5063, 0.0885, 0.8727], ["O", "2a", 0.5073, 0.187, 0.2337], ["O", "2a", 0.5084, 0.2464, 1.025], ["O", "2a", 0.5096, 0.3172, 0.5126], ["O", "2a", 0.5093, 0.4053, 0.8608]], "relaxed_in": "r²SCAN", "starting_structure": "a calculated one from the Materials Project"}, "ground_state": {"method": "r²SCAN", "program": "dft", "energy_above_hull_meV_per_atom": 34, "magnetic_order": "none"}, "notes_on_the_results": {"notes": ["Among the atoms of Ti, Vzz lies along 2 different directions.", "Where the asymmetry is near 1, Vzz's sign and axis say little.", "The remaining notes are on the crystal's structure and ground state.", "The crystal's relaxation moved far from the starting structure."]}, "run_times": {"this_property": ["r²SCAN single point with electric field gradients (46 atoms, 84 k-points): 57 s on 16 vCPUs (Intel Xeon)."]}}